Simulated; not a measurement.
{"formula": "Zr3SiO8", "space_group": "I-42m", "property": "piezoelectric response", "method": {"name": "r²SCAN, from the Berry phases and stresses of strained cells, the Born charges and the vibrations at Γ, at 0 K", "program": "dft", "known_error": "In our tests of r²SCAN on three crystals like wurtzite, d₃₃ was 2 to 20% from the measured one, and a soft crystal's coefficients, or those whose electrons' and atoms' parts largely cancel, can be much further off."}, "notes": ["The coefficients are the independent ones of one domain, in Voigt's notation, with x along a and y in the plane of a and b. e is for a held strain, and d for a free crystal.", "The remaining notes are on the crystal's structure and ground state.", "The gap in r²SCAN is typically 20 to 30% too narrow, by our tests."], "caution": "Some of these results are doubtful; see the notes after them.", "structure": {"cell": {"a": 4.966, "c": 10.455}, "sites": [["Zr", "2a", 0, 0, 0], ["Zr", "4d", 0, 0.5, 0.25], ["Si", "2b", 0, 0, 0.5], ["O", "8i", 0.1893, 0.1893, 0.1613], ["O", "8i", 0.201, 0.201, 0.4161]], "relaxed_in": "r²SCAN", "starting_structure": "a calculated one from the Open Quantum Materials Database"}, "values": {"largest_longitudinal_e_C_per_m2": 2.62, "largest_longitudinal_d_pC_per_N": null, "largest_shear_d_pC_per_N": null, "size_of_hydrostatic_d_pC_per_N": 0.0, "largest_longitudinal_g_mV_m_per_N": 208, "largest_thickness_coupling_k2_percent": 11.6, "largest_shear_thickness_coupling_k2_percent": 85.5, "largest_clamped_film_e31f_C_per_m2": 9.99, "largest_harvesting_figure_GPa": 162, "e_C_per_m2": {"e14": 2.79, "e36": 1.23}, "d_pC_per_N": null, "elastic_constants_GPa": {"C11": 367, "C12": 233, "C13": 131, "C33": 353, "C44": 6.3, "C66": 109}}, "ground_state": {"method": "r²SCAN", "program": "dft", "energy_above_hull_meV_per_atom": 47, "magnetic_order": "none"}, "notes_on_the_results": {"notes": ["Strain coefficients, for a free crystal, as calculated but too unsure to count: d₁₄ = 442 and d₃₆ = 11.2 pC/N.", "The longitudinal e is largest in size along (x, y, z) = (0.58, 0.58, 0.58), at +2.62 C/m². Of that, −0.23 comes from the electrons with the atoms held, and +2.85 from the atoms' shifts, to which the vibration at 137 cm⁻¹ (60% Zr and 37% O, by kinetic energy) gives +1.60.", "A plate's most nearly longitudinal thickness vibration has a coupling k² of up to 11.6%, with the plate's normal along (x, y, z) = (0.52, 0.52, 0.68). Along it, the static permittivity with the cell held is 20.1, and the stiffness against stretching is 265 GPa. A shear thickness vibration's k² is up to 85.5%, with the normal along the lattice's [110]. Its motion is along (x, y, z) = (0.00, 0.00, 1.00), with an e of 2.79 C/m² in size and a stiffness at zero field of 6.3 GPa. The static permittivity along that normal is 23.7.", "In a film that its substrate holds in the plane, the transverse coefficient e₃₁,f, which is the charge on its faces for a stretch in the plane, is up to 9.99 C/m² in size, with the film's normal along (x, y, z) = (0.70, 0.70, 0.14). With that normal, e₃₁,f is −9.99 C/m² for a stretch along (x, y, z) = (−0.10, −0.10, 0.99), against −2.54 for one across that. Of the −9.99, +0.86 comes from the electrons with the atoms held, and −10.85 from the atoms' shifts, to which the vibration at 137 cm⁻¹ (60% Zr and 37% O, by kinetic energy) gives −7.39. The harvesting figure e₃₁,f²/ε is up to 162 GPa, with the normal along (x, y, z) = (0.68, 0.68, 0.26), where e₃₁,f is 8.51 C/m² in size and the film's relative permittivity is 50.5.", "The strain coefficients d are too unsure to count one by one, since together they would change by more than a quarter with C₁₁, C₂₂, … C₆₆ each 1 GPa stiffer and the vibrations stiffer by their likely error. Most of that change comes from the vibrations, the lowest of which is at 131 cm⁻¹. So stiffened, the largest longitudinal d would be 112 pC/N and the largest shear coefficient would be 286 pC/N. A plate's largest voltage coefficient g is less sensitive, and is 208 mV m/N in size, with the field along (x, y, z) = (0.41, 0.41, 0.81). The crystal isn't polar, so an equal pressure on all sides gives no polarisation.", "Those oversensitive figures came out as follows: the largest longitudinal d 172.2 pC/N and the largest shear coefficient 441.8 pC/N."]}, "run_times": {"this_property": ["r²SCAN DFPT Γ-point phonons, permittivity and Born charges with their ground state (12 atoms, 75 k-points, 75-point k-mesh for the density and further k-points of its own for the field's response): 13 s on 16 vCPUs (AMD EPYC).", "r²SCAN single point with Berry-phase polarisation, 5 runs (12 atoms, 5×5×5 k-mesh): 14 to 23 s each on 4 vCPUs (AMD EPYC), summing to 95 s.", "Together these used 9.8 vCPU-minutes."]}}